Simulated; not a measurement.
{"property": "core-level binding energies and their shifts (XPS)", "surface": "bare Ge(100), with buckled dimers (p(2×2))", "species": "SiH3(NiPr2) ((diisopropylamino)silane), adsorbed whole. 1 of its H is bonded to 1 Ge of the surface.", "structure_from": "r²SCAN+rVV10 in our DFT code relaxed it, after a search with a learned potential. It's the lowest structure found in which the adsorbate stays whole, and its reactions, which may lead lower, weren't searched for. In that functional it lies at -0.99 eV from the clean slab and the free adsorbate.", "series": ["Core levels after adsorption of the monoaminosilanes on bare Ge(100), with buckled dimers (p(2×2)), changing the amino group", "Core levels after adsorption of SiH3(NiPr2) on the bare (100) faces of group IV, changing the crystal", "Core levels after adsorption of SiH3(NiPr2) on Ge(100), changing how the surface is ended"], "slab": "The slab was cut from the bulk crystal, with 7 atomic layers and an H-capped back. The lowest 2 layers and their H are held. Here its cell has 56 Ge, 33 H, Si, 6 C and N in all, on 1.28 nm², which makes 0.78 of the added species per nm². The p(2×2) buckling stands in for the real face's closely related c(4×2).", "definition": "A binding energy is the energy that takes one electron out of that atom's core shell, with the other electrons relaxed and the nuclei held, as in the main line of an X-ray photoelectron spectrum (XPS). It counts from the clean face's vacuum level, with the substrate's own lines held where they are on the clean face, as spectra are aligned in practice. A measured spectrum counts from the sample's Fermi level, and so lies several eV lower, so it's the distances between the lines here, the substrate's included, that compare with one. A shift is this line less the other, so that a positive one is a higher binding energy. Its initial-state part is the change in the depth of the shell's Kohn–Sham level without a hole, and its final-state part is the rest, which is negative where the hole is better screened. Satellites, multiplets and vibrations are left out.", "method": "Plane-wave PAW DFT in VASP 6.6.1, in r²SCAN, HSE06 and PBEsol, all on that one structure, with a cutoff of 450 eV, real-space projectors, Gaussian smearing of 0.05 eV, a shifted 2×2 mesh, and the Coulomb kernel cut off across the vacuum. The PAW files are Ge_d, H, Si_GW, C and N_GW. Each energy is the difference of two self-consistent total energies, with and without the hole (ΔSCF). The hole is spherical and has no spin, and the rest of the core is frozen. The runs have no spin. The electron leaves the slab. Our own classical correction turns the thin slab, with a hole in every cell, into a thick solid with one hole. It treats the hole as a charge in a layered dielectric (after Komsa and Pasquarello, Phys. Rev. Lett. 110, 095505, 2013), whose permittivity is the slab's own answer to a field in r²SCAN. With a hole the bands' fillings are held, with few or no empty bands, so VASP's warnings of too few bands and of their order are expected. The energy is minimised until a step gains under 3 meV, or for at most 16 steps (twice, if those still gain over 30), in PBEsol from the ground state's orbitals, and then in each other functional from the last one's. That aims at the state which grows out of the ground state, though where the hole pulls an empty level down, electrons can drift into it. Ge's 3d shell is in the valence, so a hole in its 3p shell stands in for one in 3d. HSE06 took one point of that mesh, plus r²SCAN's change from there to the whole mesh. Charges are Bader's, from critic2, and count the hole's own. They're only a rough guide to a shift, since a hole makes its atom's basin swell, and the border between two atoms of one element moves easily. So a species' gain of Bader electrons overstates what the hole draws from the slab, most of all where its atom is bonded to the surface. A bond here is a distance within about 0.4 Å of the sum of two covalent radii.", "scale": "The calculation gives only differences, so each functional is made to match one measured line of each element, which no shift depends on: Si 2p3/2 at 107.1 eV in SiH4 gas (our estimate from the 107.3 eV that Ozaki et al., 2016 give for Si 2p, which we take for the doublet's centre); N 1s at 405.52 eV in NH3 gas (as given by Jana and Herbert, 2023); C 1s at 290.84 eV in CH4 gas (as given by Wang and Chong, 2025); Ge 3d5/2 at 36.85 eV in GeH4 gas (our estimate from the unresolved doublet's 36.9 eV in Perry and Jolly, 1973, on a later calibration).", "known_errors": "Our lab check was on bare and ended faces of Si, Ge, diamond and SiC, small organic molecules on Si and Ge, and bare III–V faces. r²SCAN missed 31 measured shifts between two lines of one element in one sample by 0.12 eV on average, or 25% of their mean size (HSE06 by 0.12 eV and PBEsol by 0.14 eV), and by 0.6 at most, and had the right sign in 24 of the 25 of 0.2 eV or more. It missed 6 distances between lines of unlike elements by 0.17 eV on average, or 0.06% (HSE06 by 0.16 eV and PBEsol by 0.24 eV), and by 0.3 at most. In a change of those from one species or surface to another it missed by 0.23 eV, or 25% of the changes' mean size. That met our own marks. It had no case like this one, with such a species on this sort of substrate, so these values' errors may be larger. On the molecules by which we chose the PAW files, r²SCAN's shifts differed on average from those of all-electron PySCF, whose whole core relaxes, by 0.18 eV for Si (7%; 6 molecules; 0.11 eV in the final-state part alone), 0.04 eV for N (1%; 8 molecules; 0.02 eV in the final-state part alone), 0.05 eV for C (1%; 10 molecules; 0.03 eV in the final-state part alone) and 0.04 eV for Ge (1%; 5 molecules; 0.10 eV in the final-state part alone). In tests on a few insulators and semiconductors, a line moved by 0.03 eV on average and 0.16 at most with the holes twice as far apart, at the same coverage (21 holes, in PBEsol); by 0.03 eV on average and 0.10 at most with a thicker slab (9 holes, in PBEsol); by 0.01 eV on average and 0.08 at most with a finer k-mesh (15 holes, in PBEsol); by 0.03 eV on average and 0.13 at most with a cutoff of 600 eV and exact projectors (9 holes, in r²SCAN). No shift of a surface species from a free molecule was checked against measurements, and such a one also has the error of the face's vacuum level. The lines are for this coverage, and include the field of the species in the other cells. In three PBEsol tests outside metals, a quarter of the coverage moved a line by 0.14 to 0.37 eV, or 14 to 27% of the species' change to the vacuum level. A line also depends on its structure: bonds 0.02 Å shorter moved one molecule's Hf 4f by 0.22 eV.", "substrate": {"about": "Its own lines are of a hole on one atom near the clean slab's middle, which is only 4 Å under its outermost atoms, moved by their initial-state shifts to the mean of that element's atoms there.", "binding_energy_eV": {"Ge 3d5/2": {"r²SCAN": 33.8, "HSE06": 33.82, "PBEsol": 33.82}}, "standard_deviation_of_those_atoms'_levels_in_r²SCAN_eV": {"Ge": 0.07}, "electronic_permittivity_in_the_slab's_middle_in_r²SCAN": 16.7, "change_of_the_vacuum_level_from_the_clean_face's_in_r²SCAN_eV": -0.83}, "lines": [{"line": "Si 2p3/2", "atom": "Si1", "which_is": "Si in SiH3(NiPr2), bonded to 3 H and N", "atoms_like_it_with_itself": 1, "bond_lengths_ang": {"H": [1.47, 1.48, 1.57], "N": [1.69]}, "height_over_the_clean_face's_outermost_heavy_atom_ang": 2.4, "binding_energy_eV": {"r²SCAN": 106.03, "HSE06": 106.09, "PBEsol": 105.87}, "shifts": [{"from": "free SiH3(NiPr2)'s Si bonded to 3 H and N", "eV": {"r²SCAN": -0.38, "HSE06": -0.35, "PBEsol": -0.51}, "initial-state_part_in_r²SCAN_eV": 1.71, "final-state_part_in_r²SCAN_eV": -2.09}], "in_r²SCAN": {"bader_charge_without_and_with_the_hole_e": [2.71, 1.92], "species'_gain_of_bader_electrons_with_the_hole": 0.3, "correction_for_the_hole's_images_already_included_eV": 2.74}}, {"line": "N 1s", "atom": "N2", "which_is": "N in SiH3(NiPr2), bonded to 2 C and Si", "atoms_like_it_with_itself": 1, "bond_lengths_ang": {"C": [1.48, 1.48], "Si": [1.69]}, "height_over_the_clean_face's_outermost_heavy_atom_ang": 3.1, "binding_energy_eV": {"r²SCAN": 403.42, "HSE06": 403.42, "PBEsol": 403.51}, "shifts": [{"from": "free SiH3(NiPr2)'s N bonded to 2 C and Si", "eV": {"r²SCAN": -0.21, "HSE06": -0.24, "PBEsol": -0.3}, "initial-state_part_in_r²SCAN_eV": 1.49, "final-state_part_in_r²SCAN_eV": -1.7}], "in_r²SCAN": {"bader_charge_without_and_with_the_hole_e": [-1.55, -1.33], "species'_gain_of_bader_electrons_with_the_hole": 0.22, "correction_for_the_hole's_images_already_included_eV": 2.93}}, {"line": "C 1s", "atom": "C3", "which_is": "C in SiH3(NiPr2), bonded to H, N and 2 C", "atoms_like_it_with_itself": 2, "bond_lengths_ang": {"H": [1.09], "N": [1.48], "C": [1.53, 1.53]}, "height_over_the_clean_face's_outermost_heavy_atom_ang": 3.4, "binding_energy_eV": {"r²SCAN": 291.02, "HSE06": 291.02, "PBEsol": 291.01}, "shifts": [{"from": "free SiH3(NiPr2)'s C bonded to H, N and 2 C", "eV": {"r²SCAN": -0.34, "HSE06": -0.39, "PBEsol": -0.42}, "initial-state_part_in_r²SCAN_eV": 0.99, "final-state_part_in_r²SCAN_eV": -1.33}], "in_r²SCAN": {"bader_charge_without_and_with_the_hole_e": [0.39, -0.73], "species'_gain_of_bader_electrons_with_the_hole": 0.16, "correction_for_the_hole's_images_already_included_eV": 3.06}}, {"line": "C 1s", "atom": "C4", "which_is": "C in SiH3(NiPr2), bonded to 3 H and C", "atoms_like_it_with_itself": 4, "bond_lengths_ang": {"H": [1.09, 1.09, 1.09], "C": [1.53]}, "height_over_the_clean_face's_outermost_heavy_atom_ang": 4.8, "binding_energy_eV": {"r²SCAN": 290.1, "HSE06": 290.07, "PBEsol": 290.06}, "shifts": [{"from": "free SiH3(NiPr2)'s C bonded to 3 H and C (the one at 290.21 eV in r²SCAN, 1.53 Å from its heavy neighbour)", "eV": {"HSE06": -0.15, "PBEsol": -0.19}, "initial-state_part_in_r²SCAN_eV": 0.98, "final-state_part_in_r²SCAN_eV": -1.09}], "in_r²SCAN": {"bader_charge_without_and_with_the_hole_e": [0.02, -1.09], "species'_gain_of_bader_electrons_with_the_hole": 0.15, "range_of_the_like_atoms'_initial-state_shifts_from_this_one_eV": [0.05], "correction_for_the_hole's_images_already_included_eV": 3.31}}, {"line": "Ge 3d5/2", "atom": "Ge5", "which_is": "surface Ge bonded to H and 3 Ge", "atoms_like_it_with_itself": 1, "bond_lengths_ang": {"H": [1.78], "Ge": [2.46, 2.47, 2.56]}, "height_over_the_clean_face's_outermost_heavy_atom_ang": -0.7, "binding_energy_eV": {"r²SCAN": 34.12, "HSE06": 34.24, "PBEsol": 34.09}, "shifts": [{"from": "the substrate's own line", "eV": {"r²SCAN": 0.32, "HSE06": 0.42, "PBEsol": 0.26}, "initial-state_part_in_r²SCAN_eV": 0.26, "final-state_part_in_r²SCAN_eV": 0.06}], "in_r²SCAN": {"bader_charge_without_and_with_the_hole_e": [0.12, -0.12], "correction_for_the_hole's_images_already_included_eV": 2.42}}], "agreement_of_the_functionals": {"shifts_whose_sign_they_agree_on": 5, "shifts_whose_sign_they_disagree_on": 0, "their_mean_span": "0.11 eV, or 41% of the shifts' mean size"}, "clean_face's_top_atoms'_binding_energies_in_r²SCAN_eV": ["Ge bonded to 3 Ge, 0.0 Å deep: 33.29", "Ge bonded to 4 Ge, 1.6 Å deep: 33.65", "Ge bonded to 3 Ge, 0.8 Å deep: 33.86"], "structure": {"about": "In Å, with z along the outward normal. The atoms with lines are numbered, and the rest of the species and the slab's nearest atoms follow.", "cell_ang": [[11.313, 0.0, 0.0], [0.0, 11.313, 0.0], [0.0, 0.0, 26.0]], "atoms": ["Si1 0.00 0.00 0.00", "N2 0.75 -1.36 0.66", "C3 2.20 -1.37 0.97", "C4 2.46 -0.91 2.40", "Ge5 -0.09 0.67 -3.10", "H 0.48 0.15 -1.49", "H 0.44 1.29 0.57", "H -1.46 -0.18 -0.05", "C 0.14 -3.41 1.94", "C 0.05 -2.66 0.61", "C 0.53 -3.53 -0.55", "C 3.00 -0.53 -0.02", "H 1.17 -3.69 2.17", "H -0.24 -2.80 2.75", "H -0.45 -4.33 1.88", "H -1.00 -2.43 0.43", "H 1.57 -3.85 -0.43", "H 0.45 -2.99 -1.50", "H -0.10 -4.43 -0.63", "H 2.54 -2.41 0.87", "H 2.75 0.53 0.06", "H 2.81 -0.85 -1.05", "H 4.07 -0.63 0.17", "H 1.91 -1.51 3.12", "H 3.52 -0.97 2.64", "H 2.14 0.13 2.52", "Ge 2.00 1.59 -4.02", "Ge -1.01 -1.42 -4.02", "Ge -1.83 2.42 -2.38", "Ge 3.89 8.01 -2.42", "Ge 2.15 7.10 -4.01", "Ge -2.70 -2.38 -2.41", "Ge -2.26 -0.01 -5.60", "Ge 0.59 2.84 -5.60", "Ge 1.28 4.97 -3.22"]}, "run_times": ["the ground state of a slab in VASP, in PBEsol and then r²SCAN, with its answer to a field (97 atoms): 1,123 s on 16 vCPUs (Intel Xeon).", "the ground state of a slab in VASP, in PBEsol and then r²SCAN and then HSE06 (97 atoms): 2,372 s on 16 vCPUs (Intel Xeon).", "a core hole of a slab in VASP, in PBEsol and then r²SCAN, 5 runs (97 atoms): 595 to 735 s each on 16 vCPUs (AMD EPYC, Intel Xeon).", "a core hole of a slab in VASP, in PBEsol and then r²SCAN and then HSE06, 5 runs (97 atoms): 1,619 to 2,221 s each on 16 vCPUs (AMD EPYC, Intel Xeon)."]}